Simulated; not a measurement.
{"formula": "Ni12SiAs3", "space_group": "P4/mmm", "property": "electric field gradients and quadrupole couplings", "method": {"name": "r²SCAN", "program": "our DFT code", "known_error": "In our tests on 74 crystals, none a known magnet or with a U, 83 quadrupole couplings lay typically 10% from the measured ones, but small ones can be far off, and in four salts with nearly degenerate d orbitals Fe's Mössbauer splittings were mostly 1.6 to 3 times too large."}, "notes": ["The gradients are for atoms at rest. Vzz is the tensor's principal value of largest size. A coupling is the size of eQVzz/h, for the isotope's tabulated quadrupole moment Q (Stone, IAEA, INDC(NDS)-0833, 2021). A site's number counts its element's sites in the structure's order.", "The gradients are those of the magnetic state, whose order, uneven filling of the orbitals or slight distortion can give a site a gradient or an asymmetry that the structure's symmetry forbids. Where it makes a site's atoms differ, the largest is given. An NQR line leaves out the hyperfine field of that order, which would split it."], "caution": "Some of these results are doubtful; see the notes after them.", "structure": {"cell": {"a": 3.527, "c": 14.153}, "sites": [["Ni", "1a", 0, 0, 0], ["Ni", "1b", 0, 0, 0.5], ["Ni", "2g", 0, 0, 0.2471], ["Ni", "4i", 0, 0.5, 0.1196], ["Ni", "4i", 0, 0.5, 0.3732], ["Si", "1c", 0.5, 0.5, 0], ["As", "1d", 0.5, 0.5, 0.5], ["As", "2h", 0.5, 0.5, 0.2463]], "relaxed_in": "r²SCAN", "starting_structure": "a calculated one from the Alexandria database"}, "values": {"sites": {"Ni1": {"Vzz_1e21_V_per_m2": -5.41, "asymmetry": 0.0, "isotope": "61Ni", "quadrupole_coupling_size_MHz": 21.2, "highest_NQR_line_MHz": 10.6}, "Ni2": {"Vzz_1e21_V_per_m2": -6.07, "asymmetry": 0.0, "isotope": "61Ni", "quadrupole_coupling_size_MHz": 23.8, "highest_NQR_line_MHz": 11.9}, "Ni3": {"Vzz_1e21_V_per_m2": -6.16, "asymmetry": 0.0, "isotope": "61Ni", "quadrupole_coupling_size_MHz": 24.1, "highest_NQR_line_MHz": 12.1}, "Ni4": {"Vzz_1e21_V_per_m2": -5.86, "asymmetry": 0.0, "isotope": "61Ni", "quadrupole_coupling_size_MHz": 23.0, "highest_NQR_line_MHz": 11.5}, "Ni5": {"Vzz_1e21_V_per_m2": -6.03, "asymmetry": 0.14, "isotope": "61Ni", "quadrupole_coupling_size_MHz": 23.6, "highest_NQR_line_MHz": 11.9}, "Si": {"Vzz_1e21_V_per_m2": -0.6, "asymmetry": 0.0}, "As1": {"Vzz_1e21_V_per_m2": 1.03, "asymmetry": 0.0, "Vzz_axis": "along c", "isotope": "75As", "quadrupole_coupling_size_MHz": 7.75, "highest_NQR_line_MHz": 3.87}, "As2": {"Vzz_1e21_V_per_m2": 1.44, "asymmetry": 0.0, "Vzz_axis": "along c", "isotope": "75As", "quadrupole_coupling_size_MHz": 10.9, "highest_NQR_line_MHz": 5.43}}}, "ground_state": {"method": "r²SCAN", "program": "our DFT code", "energy_above_hull_meV_per_atom": 58, "magnetic_order": "ferromagnetic", "kind_of_order_is_decided_in_this_method": false}, "notes_on_the_results": {"notes": ["By Löwdin's projections, As1's p orbital along the axis of Vzz holds 1.25 electrons, and the two across it 1.25 each on average; As2's p orbital along the axis of Vzz holds 1.24 electrons, and the two across it 1.25 each on average. These counts move charge from anions to cations, so they compare only between sites with like neighbours, and to about 0.03 electron. In our tests an imbalance of under 0.2 electron followed the gradient poorly.", "The gradient at Ni1, Ni2, Ni3, Ni4 and Ni5 is less sure than the known error says. In our repeats of gradients over 0.3 × 10²¹ V/m² that passed our other checks, our DFT code's and VASP's sizes differed by over a quarter at 17 of 48 sites of Ni and 12 of 44 of Ir, against 4% of all others.", "At Ni1, Ni2, Ni3, Ni4, Ni5 and Si, a coarser mesh of k-points may change the gradient by up to a quarter, or by 0.04 × 10²¹ V/m² where it is small.", "The remaining notes are on the crystal's structure and ground state.", "The magnetic order is undecided, since the lowest states are too close to rank with confidence. DFT often gives a metal weak moments that the real one lacks, so this one's may not be real."]}, "run_times": {"this_property": ["Our DFT code, r²SCAN single point with electric field gradients, 2 runs (16 atoms, spin-polarised): 43 s (484 k-points) and 2.0 min (1,014 k-points) on 16 vCPUs (AMD EPYC).", "Our DFT code, r²SCAN single point (16 atoms, 1,176 k-points, spin-polarised): 4.5 min on 16 vCPUs (Intel Xeon).", "Together these used 1.9 vCPU-hours."]}}